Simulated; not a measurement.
{"formula": "La4BiTe3", "space_group": "Cmmm", "property": "Bader charges", "method": {"name": "r²SCAN+rVV10, with Bader's analysis of the density", "program": "our DFT code", "known_error": "In our tests on over 100 crystals, our DFT code's and VASP's mean charges of an element differed by 0.01 e in the median, and by about 0.3 e at most, in perchlorates, where our DFT code's match a calculation with all the electrons."}, "notes": ["A Bader charge is not an oxidation state: in a salt it's usually smaller, and in an alloy it also counts how the atoms share the space.", "Our own script averages the atoms' charges, and gives any maximum of the density on a bond between two like atoms of a non-metal or metalloid to those atoms.", "Electrons between the atoms, as in an electride, count as an atom's unless the density has a maximum there.", "The values leave out spin–orbit coupling."], "values": {"mean_charges_e": {"La": 1.51, "Bi": -1.65, "Te": -1.47}, "mean_basin_volumes_Å3": {"La": 24.9, "Bi": 45.7, "Te": 43.2}}, "structure": {"cell": {"a": 9.19, "b": 13.008, "c": 4.602}, "sites": [["La", "4g", 0.25, 0, 0], ["La", "4j", 0, 0.25, 0.5], ["Bi", "2c", 0.5, 0, 0.5], ["Te", "2d", 0, 0, 0.5], ["Te", "4e", 0.25, 0.25, 0]], "relaxed_in": "r²SCAN+rVV10", "starting_structure": "a calculated one from the Alexandria database"}, "ground_state": {"method": "r²SCAN+rVV10", "program": "our DFT code", "energy_above_hull_meV_per_atom": 1, "magnetic_order": "none"}, "run_times": {"this_property": ["Our DFT code, r²SCAN+rVV10 single point with Bader charges (8 atoms, 336 k-points): 14 s on 16 vCPUs (AMD EPYC)."]}}